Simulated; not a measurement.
{"film": "amorphous Ga–Zn oxide (Ga:Zn = 1:5)", "defect": "one H in an oxygen vacancy", "method": "Plane-wave PAW DFT in VASP 6.6.1, with the potentials In_d, Ga_d_GW, Zn, O and H, at 450 eV, in a periodic amorphous cell of about 72 metal atoms, made self-consistent at the one k-point (¼, ¼, ¼). Each run begins with a rough one in PBEsol, which in a charged cell gives a BRMIX warning, as it starts from neutral atoms. Every run is a single point at a structure that r²SCAN relaxed in our DFT code, in a cell that a learned potential had quenched. A defect's structure is a minimum from a search about one site. It needn't be the lowest there, nor its charge the stable one. The cell has one defect for about 100 O, and a uniform background cancels any charge. Its O are matched to the perfect film's by the least movement, which also names any vacant site, and a distance from the defect is from the nearest of that site and its H. r²SCAN and LAK are meta-GGAs, and HSE06 is a screened hybrid. A shift is a core electron's binding energy, as XPS sees it, less its element's mean in the perfect cell. An initial-state shift has no hole, and is that of the depth of r²SCAN's 1s level, for the metals too. A shift with the hole comes from the cost in total energy of taking an electron from one atom's O 1s, In 3d, Ga 2p or Zn 2p shell and out of the cell, while the valence electrons relax, without spin, and the atoms and the other core electrons are held. That cost less the 1s level's depth is set against its mean over eight O, or two atoms of that metal, drawn at random from the perfect cell, and the difference is added to the initial-state shift. A defect's cell is aligned with the perfect one on the levels of the half of the atoms that lie furthest from the defect. The atoms described are any hydroxyl's O, the nearest metal to any H on metal and, where electrons are trapped, the nearby metal or pair of metals whose spheres gain most s electrons in r²SCAN. Beside an H, those must also match the metals that hold the electrons in our DFT code. If that leaves no O or no metal, the most changed one is added, which is that within 4 Å whose 1s level the defect moves most, up or down. In, Ga and Zn count as bonded to O within 2.65, 2.35 and 2.5 Å, and to H within 2.45, 2.2 and 2.25, and H to O within 1.3.", "film's_making": "The film is modelled by 7 cubic, periodic and stoichiometric cells of 150 atoms, with no surface and no hydrogen of their own. A learned potential cooled each from a melt, at 30 K/ps from 1,900 to 700 K, at no pressure. Most compositions were cooled more slowly, but those like this one then tend to crystallise. 1 more of this film's cells was dropped for beginning to crystallise. r²SCAN relaxed the cells to zero pressure, though a cube keeps a shear stress of about 1 GPa, and aged them: it put a vacancy (neutral, and +2) or a proton at each O, or a hydride beside each metal atom, relaxed, undid that and relaxed again, and kept any form that was over 0.04 eV lower with no O–O or metal–metal bond. A wider search can still find lower ones. A sputtered or ALD film isn't made so, and its structure may differ.", "known_errors": "An initial-state shift can have the wrong sign beside a defect: in our first 450 or so defects, r²SCAN's hole added 0.4 to 1.0 eV at a hydroxyl, and took 0.3 to 1.0 eV from a metal with trapped electrons, 0.2 ± 0.1 from a hydride's metal and 0.1 ± 0.2 from an O beside a vacancy. Beside a charged defect that was alone, with no free carriers, the shifts would be roughly 0.2 eV higher for each positive charge and lower for each negative one, which can be 100% of them, and that isn't added. The few drawn atoms leave the zero of the shifts with a hole unsure by about 0.04 eV, or 8% of a shift of 0.5 eV. In five defects' cells, a cutoff of 600 eV or four k-points moved r²SCAN's shifts by at most 0.01 eV, or 2% of their mean size. Between gases, such shifts were within about 5% of those of PySCF with all electrons, though each metal had only two or three gases. No larger cell was tried, and no second code has repeated a film.", "lab_check": "Against hydroxyls' measured O 1s shifts in eight crystalline hydroxides and oxyhydroxides, r²SCAN's were 14% (0.16 eV) off on average, mostly too small, which passes our bar of 25%. LAK's and HSE06's were 12% off. In amorphous InGaZnO₄, ZnGa₂O₄ and ZnAl₂O₄, seven separations of O 1s from a metal's line, less the same in that metal's own oxide, were 92% (0.23 eV) off in r²SCAN, which misses that bar, though the sources themselves scatter by 0.1 to 0.3 eV. The shifts of metal–metal bonds in GaSe and InSe had the right sign and were 33% too small, but are too few for a test. No shift at a vacancy or a hydride was checked.", "series": "XPS shifts: single H atoms in oxygen vacancies in amorphous Ga–Zn oxide (Ga:Zn = 1:5)", "cell": {"name": "cell 4, site 96", "atoms_with_no_defect": "Ga12 Zn60 O78", "side_Å": 12.46, "film's_density_g/cm³": 5.27}, "charge": "+1", "hydrogen_is": "H on metal", "metals_about_the_vacant_site_in_the_perfect_film": "Ga2Zn", "atoms_within_4_Å_of_the_defect_or_described_below,_by_their_numbers_in_this_cell,_xyz_in_Å": "the vacant site: 0.09 -0.29 0.28; H 149: 0.00 0.00 0.00; Ga 9: -1.71 -0.27 -0.19; Ga 5: 0.97 0.66 -1.29; Zn 16: 0.26 -2.45 1.74; O 125: -1.60 -1.06 -1.82; O 143: 2.33 1.25 -0.19; O 78: -2.24 1.46 -0.38; O 73: -2.44 -0.94 1.33; O 115: 1.63 -0.72 -2.27; O 96: 1.98 -1.60 2.14; O 146: 0.09 1.90 -2.32; Zn 20: 2.75 0.23 1.60; Zn 56: -1.00 2.86 -0.96; Zn 14: -0.13 -1.67 -2.87; Zn 50: -1.74 -0.49 3.11; Zn 54: -0.52 2.55 2.28; O 87: 0.08 3.42 0.67; O 108: -0.81 -3.65 0.82; O 117: 0.65 -3.17 -1.75; O 127: -0.28 -1.87 3.47; Ga 2: 2.29 -2.36 -1.71; O 72: -1.06 1.24 3.48; Zn 57: 2.00 3.23 0.03", "atoms": [{"line": "O 1s of atom 96", "is": "the most changed O within 4 Å", "neighbours_(and_how_many_O_each_metal_has)": "Zn at 1.95 Å (3 O), Zn at 1.97 Å (4 O), Zn at 2.05 Å (4 O), Zn at 2.10 Å (4 O)", "from_the_defect_Å": 2.95, "in_the_perfect_film": "Zn at 1.94 Å (4 O), Zn at 2.01 Å (4 O), Zn at 2.02 Å (4 O), Zn at 2.03 Å (4 O)", "moved_from_there_Å": 0.11, "initial-state_shift_in_r²SCAN_eV": 0.45, "of_which_the_change_from_the_perfect_film_eV": 0.48, "shift_with_the_hole_eV": {"r²SCAN": 0.26, "LAK": 0.26, "HSE06": 0.28}}, {"line": "Ga 2p of atom 9", "is": "the nearest metal to an H on metal", "neighbours": "O at 1.81, 1.82 and 1.82 Å; H at 1.74 Å; nearest metal Ga at 3.03 Å", "from_the_defect_Å": 1.74, "in_the_perfect_film": "O at 1.83, 1.84, 1.84 and 1.86 Å; nearest metal Ga at 3.00 Å", "moved_from_there_Å": 0.08, "initial-state_shift_in_r²SCAN_eV": 0.57, "of_which_the_change_from_the_perfect_film_eV": 0.77, "shift_with_the_hole_eV": {"r²SCAN": 0.42, "LAK": 0.42, "HSE06": 0.47}}], "other_atoms_within_4_Å": {"columns": "the atom (and its neighbours), its distance from the defect in Å, its initial-state shift in r²SCAN, and the change in that from the perfect film, in eV", "rows": ["Ga 5 (3 O and 1 H, was 4 O) 1.74 0.86 0.67", "Zn 16 (3 O, was 4 O) 2.61 0.98 1.07", "O 125 (GaZn2) 2.64 0.08 0.26", "O 143 (GaZn3) 2.65 0.87 0.31", "O 78 (Ga2Zn) 2.70 -0.02 0.16", "O 73 (GaZn2) 2.82 0.30 0.37", "O 115 (Ga2Zn) 2.88 0.43 0.30", "O 146 (GaZn3) 3.00 0.49 0.25", "Zn 20 (4 O) 3.01 0.15 0.26", "Zn 56 (4 O) 3.18 0.11 0.20", "Zn 14 (4 O) 3.32 0.27 0.12", "Zn 50 (4 O) 3.38 -0.29 0.15", "Zn 54 (4 O, was 3 O) 3.46 0.63 -0.05", "O 87 (Zn4) 3.48 0.48 0.10", "O 108 (GaZn2) 3.53 0.26 0.42", "O 117 (Ga2Zn) 3.57 0.15 0.14", "O 127 (Zn4) 3.58 -0.18 0.32", "Ga 2 (4 O) 3.62 0.16 0.14", "O 72 (Zn4) 3.73 -0.17 0.02", "Zn 57 (4 O) 3.80 0.27 0.09"]}, "initial-state_shifts_in_r²SCAN_of_the_cell's_77_O": {"mean_change_from_the_perfect_film_of_the_12_within_4_Å_eV": 0.26, "greatest_eV": {"here": 0.96, "at_the_same_sites_in_the_perfect_film": 0.91}, "number_over_+0.8_eV": {"here": 2, "at_the_same_sites_in_the_perfect_film": 1}}, "rough_addition_to_the_shifts_beside_the_defect_if_it_were_alone,_with_no_background_or_free_carriers,_as_a_point_charge_in_the_film's_calculated_static_permittivity_eV": 0.24, "mean_seconds_for_one_hole_on_16_vCPUs,_with_the_last_two_starting_from_r²SCAN's_orbitals": {"the start in PBEsol": 212, "r²SCAN": 252, "LAK": 278, "HSE06": 2068}, "run_times": ["r²SCAN ground state, with core levels and field gradients, in VASP, 2 runs (150 atoms): 437 to 489 s each on 16 vCPUs (AMD EPYC, Intel Xeon).", "single points with a core hole in r²SCAN, then LAK, then HSE06, in VASP, 2 runs (150 atoms): 2,406 to 3,215 s each on 16 vCPUs (AMD EPYC).", "LAK ground state, with core levels and field gradients, in VASP (150 atoms): 625 s on 16 vCPUs (AMD EPYC).", "HSE06 ground state, with core levels and field gradients, in VASP (150 atoms): 2,421 s on 16 vCPUs (Intel Xeon)."]}